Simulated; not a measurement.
{"material": "amorphous SiO₂/largely crystalline HfO₂ with an oxide layer of 75% W and 25% Mo", "family": "dipole layers between amorphous silica and largely crystalline hafnia", "design": {"dopant": "W", "codopant": "Mo", "share": 25}, "added_cations_1e14_per_cm2": {"Mo": 1.81, "W": 5.44}, "method": "Learned potentials made this structure. NEP89 quenched the two films, and PET-MAD relaxed them, and then, with every mass set to 25 u, melted the middle of the stack at 5000 K, held it at 3200 K for 4.5 ps, cooled it to 1400 K in 9 ps and then to 100 K, and relaxed it. r²SCAN at 500 eV (PAW, Γ point, dipole correction) then relaxed it for up to 12 steps, towards 0.12 eV/Å. Atoms tagged 0 stayed where the potentials put them, and those tagged 2 moved as one body. The undoped stacks' and crystalline oxides' values were calculated beforehand in the DFT code, with the same PAW files. A threshold shift is the vacuum step of a blank, which is the same stack with a layer of HfO₂, less this stack's.", "check_against_measurements": "This method missed its check: for six elements, differences between mean shifts were 0.32 V off, where 0.25 was allowed and predicting no change gives 0.44. That supports a large change's direction, and not its size. The other quantities are unchecked. No measured shift was compared for Mo. No measured shift was compared for W.", "limits": "There is no silicon channel, gate metal or fixed charge, and the layer was put at the interface by hand. The potentials have no explicit long-range electrostatics. PET-MAD's energies favour large dipoles more than r²SCAN's do, so it probably exaggerates differences between layers. The slab's free faces can set its gap. The melt's height is fixed by an assumed volume for each oxide, which the added thickness mostly repeats.", "note": "This is one small glass. Its step scatters from glass to glass by 0.6 to 1.2 V, depending on the layer, so only the mean of many is a prediction. A state's shares are as the DFT code divides it among the atoms, and another division would give other shares.", "zero_of_the_shifts": "The blank only adds HfO₂ to HfO₂, which should shift nothing, yet its vacuum step lies 0.26 ± 0.05 V from that of the stack with no layer, for an unknown cause. So the zero of these shifts is unsure by about that much, and those from the blank were mostly more negative than the measured ones. This layer's mean shift is negative from the blank and positive from the stack with no layer, so the calculation doesn't show which way it moves a threshold.", "threshold_shift_of_all_cells_V": {"mean": -0.197, "standard_error": 0.074, "cells": 125, "mean_from_the_stack_with_no_layer": 0.069}, "r2SCAN": {"vacuum_step_hafnia_less_silica_eV": -1.079, "slab_gap_eV": 2.639, "highest_filled_state_shares": {"O": 0.96, "Si": 0.0, "Hf": 0.04, "W": 0.0, "Mo": 0.0}, "lowest_empty_state_shares": {"O": 0.34, "Si": 0.01, "Hf": 0.02, "W": 0.13, "Mo": 0.5}, "threshold_shift_V": -0.317, "largest_force_left_eV_per_angstrom": 0.112, "dopants": {"Mo": {"effective_coordination_number": 3.97, "oxygen_bond_angstrom": 1.793, "share_of_its_oxygens_on_Si": 0.22, "share_of_its_oxygens_on_Hf": 0.22}, "W": {"effective_coordination_number": 4.4, "oxygen_bond_angstrom": 1.833, "share_of_its_oxygens_on_Si": 0.04, "share_of_its_oxygens_on_Hf": 0.59}}, "Si_O_Si_bridges": 44, "oxygens_on_one_Si": 8, "O_O_bonds": 0}, "structure_from_the_learned_potentials": {"cell_angstrom": [10.5, 10.5, 31.0], "elements": "O O Si O Si O O O O O Si Si O O O O O O O Si O O Si O O O O O Si O O O O Si O Si O Si O O Si O O O Si O O O Si O Si Si Si Si Si O O O O O O O O O Si Si Si Si O Si O Si O O O Hf O O O O O O O Hf Hf O O O O O Hf Hf O O O O O O Hf Hf O O Hf O Hf O O Hf Hf O Hf Hf O O Hf O Hf O O Hf O O O O O O Hf O Hf O O Hf O O O Hf O Hf Hf O O Hf Hf O O O O W O O O O O Mo O O O O W W O O Mo O O O W W O O W O O O O O", "tags": "11101100100001111100010011001010101110101001101101000000001100000111111121221212111222211121221111211111122112211222122221212222112211121122211211111111111111111111111111111111", "positions_angstrom": [[1.94, 3.858, 12.282], [10.255, 4.659, 9.653], [1.214, 0.682, 9.347], [2.556, 7.418, 8.801], [0.446, 4.248, 12.83], [7.845, 4.256, 12.36], [2.048, 0.667, 7.974], [3.734, 3.728, 6.041], [1.263, 9.644, 9.895], [0.396, 8.59, 7.757], [4.088, 7.032, 8.451], [5.14, 9.681, 6.922], [4.251, 5.845, 7.363], [3.055, 4.486, 15.171], [4.26, 0.295, 10.803], [2.183, 6.824, 16.142], [0.321, 7.248, 10.049], [0.027, 5.622, 12.123], [7.866, 5.01, 7.652], [4.957, 4.532, 6.725], [5.914, 10.472, 8.123], [8.269, 10.434, 9.348], [1.022, 4.642, 8.614], [4.654, 8.32, 7.661], [6.006, 10.34, 12.649], [6.282, 9.079, 10.304], [7.579, 8.41, 7.952], [7.849, 2.363, 8.391], [8.431, 2.741, 12.369], [9.134, 9.117, 5.88], [10.025, 2.961, 12.598], [1.551, 3.405, 7.702], [6.934, 4.338, 9.984], [1.189, 8.236, 9.105], [0.838, 1.494, 14.835], [10.024, 5.989, 10.613], [4.448, 8.261, 11.841], [7.139, 3.821, 8.471], [3.622, 5.686, 11.75], [9.204, 5.132, 5.509], [2.979, 4.357, 11.092], [6.347, 9.361, 5.846], [3.873, 10.435, 6.249], [2.267, 4.796, 9.695], [5.248, 9.644, 11.432], [7.524, 7.031, 5.765], [6.172, 6.172, 11.897], [10.283, 1.413, 9.148], [2.306, 0.413, 6.391], [1.969, 1.586, 10.426], [7.704, 5.474, 6.103], [7.001, 9.549, 8.947], [0.225, 5.644, 5.896], [2.143, 3.384, 6.161], [7.676, 8.526, 6.327], [5.615, 3.677, 7.942], [6.231, 4.824, 5.696], [2.024, 1.841, 5.657], [4.922, 6.669, 9.745], [8.329, 1.999, 10.939], [0.423, 7.21, 5.44], [0.58, 5.734, 7.49], [1.295, 9.807, 5.725], [1.266, 4.502, 5.332], [0.193, 8.676, 6.165], [4.779, 6.753, 11.358], [7.32, 5.275, 11.231], [8.699, 1.467, 9.468], [8.464, 6.31, 10.726], [7.59, 0.692, 16.965], [3.957, 3.06, 10.97], [3.338, 1.546, 11.277], [9.174, 6.796, 23.834], [3.978, 2.887, 21.565], [7.424, 9.549, 25.607], [5.677, 8.26, 25.228], [3.863, 0.233, 21.937], [2.178, 4.276, 23.644], [10.268, 8.034, 21.071], [3.928, 1.866, 25.666], [2.145, 2.696, 19.763], [10.061, 9.06, 16.948], [2.094, 0.27, 20.016], [9.18, 3.017, 25.232], [0.426, 0.432, 24.133], [5.682, 4.268, 23.647], [0.43, 1.866, 25.661], [0.203, 6.896, 18.523], [2.144, 5.461, 20.034], [9.256, 5.668, 20.239], [9.175, 8.261, 25.226], [5.558, 9.485, 18.341], [3.921, 9.55, 25.602], [7.425, 7.108, 25.654], [7.35, 5.51, 21.982], [0.434, 2.842, 21.72], [3.844, 5.419, 22.035], [7.4, 0.131, 22.063], [7.426, 5.677, 24.127], [2.484, 2.607, 14.34], [5.499, 0.11, 20.04], [7.434, 9.895, 17.906], [5.777, 9.355, 21.558], [6.402, 0.545, 15.888], [2.124, 3.951, 21.507], [3.923, 7.11, 25.653], [3.926, 4.306, 25.599], [2.213, 9.485, 21.548], [9.241, 3.956, 21.449], [0.422, 9.551, 25.598], [3.924, 5.679, 24.127], [5.934, 1.174, 14.081], [5.418, 7.961, 19.642], [7.43, 1.864, 25.668], [3.927, 0.432, 24.14], [0.428, 4.307, 25.595], [3.858, 6.703, 20.508], [5.68, 9.519, 23.649], [2.177, 6.799, 23.83], [5.68, 3.014, 25.234], [2.179, 1.546, 23.845], [1.832, 9.87, 16.138], [5.676, 6.792, 23.837], [0.53, 5.442, 21.937], [2.174, 9.522, 23.644], [9.178, 4.271, 23.644], [2.179, 3.018, 25.23], [5.679, 1.543, 23.852], [3.818, 1.414, 20.118], [0.471, 10.397, 22.127], [9.177, 1.547, 23.848], [7.428, 0.429, 24.14], [5.555, 5.506, 20.15], [10.125, 9.66, 14.299], [6.4, 3.289, 16.049], [2.175, 8.262, 25.223], [0.605, 1.3, 17.775], [5.767, 3.998, 21.538], [0.425, 5.681, 24.122], [7.431, 4.305, 25.602], [9.17, 9.522, 23.647], [7.347, 6.526, 20.137], [9.132, 9.717, 21.509], [0.426, 7.111, 25.649], [9.739, 0.422, 19.997], [7.473, 3.038, 21.338], [5.286, 2.923, 19.388], [0.064, 0.076, 15.65], [4.056, 8.192, 21.822], [7.662, 1.941, 13.509], [8.98, 0.882, 16.182], [2.106, 7.863, 20.285], [4.196, 0.578, 18.022], [6.281, 3.502, 17.985], [5.601, 5.716, 14.693], [4.383, 8.9, 16.852], [1.426, 4.483, 17.387], [9.986, 6.127, 16.079], [0.526, 6.613, 20.207], [4.927, 4.347, 15.413], [7.526, 8.277, 21.134], [0.748, 4.258, 14.423], [1.269, 5.412, 15.996], [3.14, 1.807, 16.052], [7.355, 1.982, 17.942], [4.843, 4.622, 17.288], [3.519, 10.468, 16.28], [9.084, 7.546, 16.886], [4.239, 10.426, 14.672], [7.387, 4.674, 18.528], [0.459, 1.706, 19.452], [7.929, 7.869, 15.684], [8.03, 7.253, 18.336], [9.833, 3.092, 19.482], [4.736, 2.896, 14.131], [2.992, 1.422, 12.84]]}, "structure_after_r2SCAN": {"cell_angstrom": [10.5, 10.5, 31.0], "elements": "O O Si O Si O O O O O Si Si O O O O O O O Si O O Si O O O O O Si O O O O Si O Si O Si O O Si O O O Si O O O Si O Si Si Si Si Si O O O O O O O O O Si Si Si Si O Si O Si O O O Hf O O O O O O O Hf Hf O O O O O Hf Hf O O O O O O Hf Hf O O Hf O Hf O O Hf Hf O Hf Hf O O Hf O Hf O O Hf O O O O O O Hf O Hf O O Hf O O O Hf O Hf Hf O O Hf Hf O O O O W O O O O O Mo O O O O W W O O Mo O O O W W O O W O O O O O", "tags": "11101100100001111100010011001010101110101001101101000000001100000111111121221212111222211121221111211111122112211222122221212222112211121122211211111111111111111111111111111111", "positions_angstrom": [[2.061, 3.761, 12.27], [10.279, 4.643, 9.675], [1.242, 0.671, 9.365], [2.556, 7.418, 8.801], [0.63, 4.22, 12.908], [7.873, 4.2, 12.401], [2.048, 0.667, 7.974], [3.734, 3.728, 6.041], [1.272, 9.634, 9.9], [0.396, 8.59, 7.757], [4.088, 7.032, 8.451], [5.14, 9.681, 6.922], [4.251, 5.845, 7.363], [3.361, 4.339, 15.322], [4.294, 0.228, 10.772], [2.564, 6.627, 16.402], [0.349, 7.229, 10.062], [0.193, 5.575, 12.155], [7.866, 5.01, 7.652], [4.957, 4.532, 6.725], [5.914, 10.472, 8.123], [8.237, 10.462, 9.392], [1.022, 4.642, 8.614], [4.654, 8.32, 7.661], [6.112, 10.296, 12.569], [6.284, 9.004, 10.269], [7.579, 8.41, 7.952], [7.849, 2.363, 8.391], [8.56, 2.73, 12.402], [9.134, 9.117, 5.88], [10.124, 2.987, 12.74], [1.551, 3.405, 7.702], [6.978, 4.337, 9.992], [1.189, 8.236, 9.105], [1.208, 1.435, 15.078], [10.106, 5.956, 10.676], [4.489, 8.212, 11.858], [7.139, 3.821, 8.471], [3.676, 5.625, 11.732], [9.204, 5.132, 5.509], [3.036, 4.303, 11.054], [6.347, 9.361, 5.846], [3.873, 10.435, 6.249], [2.283, 4.778, 9.69], [5.282, 9.584, 11.41], [7.524, 7.031, 5.765], [6.209, 6.133, 11.9], [10.31, 1.388, 9.123], [2.306, 0.413, 6.391], [1.999, 1.515, 10.498], [7.704, 5.474, 6.103], [7.001, 9.549, 8.947], [0.225, 5.644, 5.896], [2.143, 3.384, 6.161], [7.676, 8.526, 6.327], [5.615, 3.677, 7.942], [6.231, 4.824, 5.696], [2.024, 1.841, 5.657], [4.93, 6.651, 9.736], [8.491, 2.058, 10.94], [0.423, 7.21, 5.44], [0.58, 5.734, 7.49], [1.295, 9.807, 5.725], [1.266, 4.502, 5.332], [0.193, 8.676, 6.165], [4.818, 6.708, 11.351], [7.375, 5.231, 11.268], [8.73, 1.48, 9.464], [8.547, 6.261, 10.838], [7.869, 0.571, 16.972], [4.02, 3.012, 10.871], [3.425, 1.51, 11.264], [9.61, 6.479, 24.021], [4.411, 2.613, 21.724], [7.86, 9.232, 25.794], [6.113, 7.943, 25.414], [4.309, -0.044, 22.115], [2.615, 3.959, 23.831], [10.646, 7.718, 21.291], [4.364, 1.549, 25.853], [2.548, 2.443, 19.93], [10.46, 8.958, 17.152], [2.526, 0.018, 20.197], [9.616, 2.7, 25.419], [0.862, 0.115, 24.32], [6.118, 3.951, 23.834], [0.866, 1.549, 25.848], [0.599, 6.726, 18.727], [2.536, 5.204, 20.202], [9.689, 5.366, 20.384], [9.611, 7.944, 25.413], [5.926, 9.253, 18.481], [4.358, 9.233, 25.789], [7.862, 6.792, 25.841], [7.822, 5.207, 22.155], [0.858, 2.564, 21.908], [4.257, 5.133, 22.211], [7.827, -0.163, 22.244], [7.862, 5.36, 24.314], [2.803, 2.511, 14.454], [5.913, -0.133, 20.192], [7.727, 9.764, 17.905], [6.196, 9.106, 21.722], [6.698, 0.496, 15.872], [2.541, 3.675, 21.686], [4.359, 6.794, 25.84], [4.362, 3.989, 25.786], [2.656, 9.234, 21.74], [9.648, 3.671, 21.642], [0.858, 9.234, 25.785], [4.36, 5.362, 24.314], [6.125, 1.055, 14.062], [5.774, 7.725, 19.772], [7.866, 1.547, 25.855], [4.363, 0.115, 24.326], [0.864, 3.99, 25.782], [4.276, 6.454, 20.704], [6.116, 9.202, 23.836], [2.613, 6.482, 24.016], [6.116, 2.697, 25.421], [2.615, 1.229, 24.032], [2.244, 9.769, 16.332], [6.112, 6.476, 24.024], [0.942, 5.152, 22.122], [2.61, 9.205, 23.831], [9.614, 3.954, 23.831], [2.615, 2.701, 25.417], [6.115, 1.226, 24.039], [4.245, 1.165, 20.269], [0.905, 10.104, 22.309], [9.613, 1.23, 24.035], [7.864, 0.112, 24.328], [5.99, 5.273, 20.368], [10.639, 9.53, 14.487], [6.756, 3.238, 16.135], [2.611, 7.946, 25.41], [0.975, 1.053, 17.945], [6.192, 3.734, 21.722], [0.861, 5.364, 24.309], [7.867, 3.988, 25.789], [9.606, 9.205, 23.834], [7.788, 6.252, 20.299], [9.559, 9.428, 21.697], [0.863, 6.794, 25.836], [10.179, 0.124, 20.178], [7.879, 2.75, 21.518], [5.683, 2.72, 19.516], [0.458, -0.035, 15.858], [4.502, 7.914, 22.021], [7.83, 1.834, 13.496], [9.305, 0.706, 16.259], [2.506, 7.594, 20.532], [4.606, 0.39, 18.152], [6.616, 3.366, 18.102], [5.881, 5.646, 14.886], [4.808, 8.752, 16.913], [1.696, 4.257, 17.483], [10.343, 6.035, 16.255], [0.928, 6.342, 20.388], [5.255, 4.223, 15.546], [7.923, 8.001, 21.292], [1.044, 4.265, 14.479], [1.595, 5.27, 16.145], [3.616, 1.678, 16.114], [7.676, 1.848, 17.974], [5.132, 4.429, 17.441], [3.947, 10.323, 16.372], [9.467, 7.45, 17.087], [4.517, 10.235, 14.701], [7.748, 4.532, 18.637], [0.872, 1.435, 19.635], [8.307, 7.775, 15.894], [8.433, 7.138, 18.553], [10.226, 2.798, 19.686], [5.047, 2.838, 14.192], [3.266, 1.416, 12.868]]}, "run_times": ["melt and quench of 2 cells with the learned potential PET-MAD, 64 runs (176 atoms): 2,081 to 5,469 s each on 4 vCPUs (AMD EPYC, Intel Xeon).", "r²SCAN relaxation, 127 runs (176 atoms): 154 to 815 s each on 16 vCPUs (AMD EPYC, Intel Xeon).", "HSE06 single point, 4 runs (176 atoms): 682 to 804 s each on 16 vCPUs (AMD EPYC, Intel Xeon)."]}